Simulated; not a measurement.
{"formula": "Co3Mn3Sn2O16", "space_group": "Cm", "property": "Mössbauer parameters", "of": {"nucleus": "119Sn"}, "method": {"name": "r²SCAN", "program": "dft", "known_error": "In our tests its isomer shifts missed 27 measured ones by 0.12 mm/s on average, and its splittings were typically a quarter off, and too large for tin(II)."}, "notes": ["The parameters are for atoms at rest. Velocities are for the γ ray of 23.87 keV. They are calculated without the U, on the structure and in the magnetic order that r²SCAN+U gave. The splitting has the sign of eQVzz, for the excited level's tabulated quadrupole moment Q of −132 mb (Stone, IAEA, INDC(NDS)-0833, 2021). A site's number counts its element's sites in the structure's order.", "The hyperfine field rests on the calculated magnetic order, leaves out its orbital and dipolar parts, and isn't given as a value. At Sb in Pd₂MnSb it was 15% too large (Phys. Rev. C 13, OSTI 7362589).", "The isomer shift is against CaSnO₃ or SnO₂, from the density at the nucleus by a straight line that is fitted to the measured shifts of 27 sites. How well it ranks similar crystals hasn't been tested.", "Spin–orbit coupling is left out, which can move the gradients at and beside Sn. In our tests it moved some heavy elements' by next to nothing, and Bi's in Bi₂Se₃ by over half.", "The gradients are those of the magnetic state, whose order, uneven filling of the orbitals or slight distortion can give a site a gradient or an asymmetry that the structure's symmetry forbids.", "The remaining notes are on the crystal's structure and ground state.", "In our tests on oxides, the gap in r²SCAN with a U missed measured ones by 0.5 eV on average, and was about as often too wide as too narrow.", "r²SCAN+U can choose the wrong magnetic order, or give one to a crystal that really has none."], "caution": "The crystal's structure or ground state is in some doubt; see the notes after the results.", "values": {"sites": {"Sn1": {"isomer_shift_mm_per_s": 0.22, "quadrupole_splitting_mm_per_s": 0.57, "Vzz_1e21_V_per_m2": -6.83, "asymmetry": 0.2, "Vzz_axis": "at 50° to its shortest bond (to O)", "contact_hyperfine_field_T": null}, "Sn2": {"isomer_shift_mm_per_s": 0.25, "quadrupole_splitting_mm_per_s": 0.55, "Vzz_1e21_V_per_m2": -6.56, "asymmetry": 0.2, "Vzz_axis": "at 56° to its shortest bond (to O)", "contact_hyperfine_field_T": null}}, "mean_isomer_shift_mm_per_s": 0.23}, "structure": {"cell": {"a": 9.789, "b": 5.664, "c": 9.29, "beta": 90.96}, "sites": [["Co", "2a", 0, 0, 0], ["Co", "4b", 0.0834, 0.2509, 0.4992], ["Mn", "2a", 0.335, 0, 0.4955], ["Mn", "4b", 0.2508, 0.2516, 0.9959], ["Sn", "2a", 0.5018, 0, 0.2204], ["Sn", "2a", 0.8351, 0, 0.7184], ["O", "2a", 0.0096, 0, 0.6008], ["O", "2a", 0.1657, 0, 0.3954], ["O", "2a", 0.1659, 0, 0.8952], ["O", "2a", 0.3265, 0, 0.1066], ["O", "2a", 0.5007, 0, 0.603], ["O", "2a", 0.6506, 0, 0.3883], ["O", "2a", 0.6831, 0, 0.8785], ["O", "2a", 0.8337, 0, 0.1027], ["O", "4b", 0.0876, 0.2371, 0.1038], ["O", "4b", 0.2456, 0.2373, 0.6043], ["O", "4b", 0.411, 0.2762, 0.8834], ["O", "4b", 0.4272, 0.2271, 0.382]], "relaxed_in": "r²SCAN+U (U = 2.3 eV on Co and 1.7 eV on Mn)", "starting_structure": "a calculated one from the Alexandria database"}, "ground_state": {"method": "r²SCAN+U", "program": "dft", "energy_above_hull_meV_per_atom": 133, "magnetic_order": "antiferromagnetic"}, "notes_on_the_results": {"notes": ["At Sn1 the calculation gives a contact hyperfine field of size 14.0 T.", "At Sn2 the calculation gives a contact hyperfine field of size 27.2 T.", "By Löwdin's projections, Sn1's valence shell holds 0.84 s and 1.41 p electrons, of which the p orbital along the axis of Vzz holds 0.50 electrons, and the two across it 0.45 each on average; Sn2's valence shell holds 0.85 s and 1.41 p electrons, of which the p orbital along the axis of Vzz holds 0.50 electrons, and the two across it 0.46 each on average. These counts move charge from anions to cations, so they compare only between sites with like neighbours, and to about 0.03 electron. In our tests an imbalance of under 0.2 electron followed the gradient poorly. In a few test crystals an s electron was worth about +3.6 mm/s of shift, and a p electron −0.4.", "The remaining notes are on the crystal's structure and ground state.", "The electrons with a U may settle in several states, and this is the lowest that a search found in this cell."]}, "run_times": {"this_property": ["r²SCAN single point, 3 runs (48 atoms, spin-polarised): from 97 s (24 k-points) to 5.2 min (80 k-points) on 16 vCPUs (AMD EPYC), summing to 11 min.", "r²SCAN single point with electric field gradients (48 atoms, 80 k-points, spin-polarised): 4.5 min on 16 vCPUs (AMD EPYC).", "Together these used 4.2 vCPU-hours."]}}